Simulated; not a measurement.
{"what": "Modifying a surface, as before an etch: added HF, on β-Si₃N₄(0001) with 6.0 OH and 6.0 NH per nm²", "coverage": "6 HF molecules in the cell, which is 4.0 per nm², or 2 for each (1×1) cell of the unreconstructed face", "series": "The coverage changes, through 1, 2, 4, 6 and 8 in the cell.", "method": "Plane-wave PAW DFT in our DFT code, with a smooth cutoff centred on 570 eV, a Γ-centred 2×2 mesh, a dipole correction, and Gaussian smearing of 0.02 eV, extrapolated to zero. Slabs and gases were relaxed in r²SCAN+rVV10. RPBE, rev-vdW-DF2 and HSE06 are single points on the r²SCAN+rVV10 structures and lattice, and of those only rev-vdW-DF2 has dispersion. The cell keeps the untreated lattice, so a modified layer can be strained. Energies have no zero-point, thermal or spin–orbit terms, and none is a barrier. Each slab's energy had a search for lower electronic states, spin-polarised ones included (a lighter one in HSE06). Each gas is the lowest of a few shapes, in each functional's own lowest spin, which needn't be the measured ground state.", "starting_surface": "H₃₆N₆₀O₉Si₄₅, over 149.9 Å². The slab was cut from the bulk crystal, with five atomic planes. Its lowest layers are held at the bulk's places, and their cut bonds are capped with H. Its top was annealed with the learned potential PET-MAD-S 1.6, and r²SCAN+rVV10 then chose among several forms. The crystal's own narrow channels run straight through the slab, to its held back. Its lowest empty level lies at its back.", "search": "Basin hopping with short anneals, on the learned potentials PET-MAD-XS and PET-MAD-S (1.6), which have no spin, tried 14,225 structures, with the added atoms on the surface, in its bonds and beneath it. From the lowest, 200 more were tried on another learned potential. The lowest structures at a neighbouring coverage (after a further search) and with other added elements were also tried here, first on a learned potential. The structure shown was missed by this coverage's own search, and found by a further search from a neighbouring coverage's lowest. The surface's own atoms could move, but none was added or lost. A structure didn't count if a molecule had come off (but for a hydride that hydrogen bonds hold), if two like added atoms had bonded, if one lay among the held atoms, or if it stood over 6 Å above the starting top. DFT calculated 24 of them and relaxed 20, with PET-MAD-S choosing the optimiser's steps. The lowest in this cell needn't be the real surface's form, nor one that it can reach.", "known_errors": "This surface's values haven't been checked against measurements. On elemental metals, r²SCAN+rVV10 overbound 14 measured adatoms by a mean 12% of their bonds (0.41 eV), and RPBE erred by 5%. Against nine measured enthalpies of reactions among main-group gases, the bare electronic energies were off by a mean 2% (0.16 eV) in r²SCAN+rVV10, 8% in RPBE, 5% in rev-vdW-DF2 and 2% in HSE06. Against four of tungsten's fluorides, which also lack spin–orbit coupling, r²SCAN+rVV10 overbound by a mean 7% (0.9 eV). Removal energies haven't been checked against measurements, and aren't etch rates. They can jump by several eV between coverages, with how well the hole heals. Of about 1,600 whose remaining atoms another calculation also reached, a fifth were over 10% lower with the rest in its lowest known form. RPBE's removal energies can be far below the others'. In one test each on Si, TiN and HfO₂, relaxing the slabs in RPBE at its own volume raised them by 1, 5 and 19% (up to 0.65 eV), which closed under a fifth of that difference. A second search, twice as hard and from another seed, ended over 0.05 eV a cell above or below the first in 3 of 78 plain overlayers, and in 33 of 76 rebuilt layers. Those 33 differed by a median 3% of the mean reaction energy (0.04 eV), and four by over 10%. On the same structures and one k-point, VASP differed from our DFT code by a mean 0.7% in both 173 reaction energies (0.01 eV) and 100 removal energies (0.03 eV). Lower structures can still have been missed. A rebuilt layer's shift of levels depends on the structure that its search ended in, which all the methods share. In 76 such layers a second search moved it by a mean 22% (0.24 eV) in r²SCAN+rVV10, and by up to 2 eV, with a change of sign. It moved 78 plain overlayers' shifts by a mean 4%, and seven of those by 0.05 to 0.5 eV.", "lowest_structure_in_r²SCAN+rVV10": "Back bonds broken in the cell: 12 (6 of them to the starting surface's bridging OH, NHₓ or F). Added atoms that lie beneath a neighbour, other than H on N, O or a halogen: 0. Atoms other than H, N, O, S and halogens that lie over 1.2 Å from the starting places that they best match: 3 Si (up to 3.9 Å). Still whole: 0 of the 6 HF. New bonds among the surface's own atoms: 3 Si–N. New bonds to the starting surface's terminal groups aren't counted, though those can take part. Formed, and still on the surface: 3 NH₃.", "reaction_energies_eV (negative is downhill)": [{"reaction": "HF(g) → HF(surface, split or whole)", "methods_on_its_sign": "they agree"}], "taking_off_an_atom": {"about": "The energy to take one atom of the surface into the gas, alone or with ligands from within 5 Å. PET-MAD-S ranked up to 12 unlike atoms that have enough within that reach, mostly with only their own and the nearest others, and DFT relaxed what the easiest of those left behind. That had no further search, so each value is an upper bound on its reaction's energy in this cell. A lone atom was taken from a modified site. Bonds and moves are net changes, since a like atom can drop into the hole. Only these products were tried.", "from_this_surface": [{"leaves_as": "NH₃(g)", "its_unpaired_electrons_in_r²SCAN+rVV10": 0, "energy_eV": {"RPBE": 0.14, "rev-vdW-DF2": 0.5, "HSE06": 0.33}, "methods_on_the_sign": "they agree", "its_ligands": "It had 3 of its 3 ligands already.", "atoms_tried": 12, "largest_move_of_the_rest_Å": 0.14}]}, "the_modified_layer": {"about": "All in r²SCAN+rVV10, as means over each group. For the surface's own atoms, two numbers are the values before and after the modification. Bonds are judged by distance. A back bond joins two of the starting surface's atoms, other than H and terminal groups, and counts as broken once it's 25% longer or another atom has gone into it. ICOHP (more negative for a stronger covalent bond, and not a bond energy) and the bond order ICOBI come from our DFT code's own, still provisional projection, and compare only between bonds of the same elements. Bader's charges are left out where their basins are in doubt. Löwdin's depend on the projection, and show only trends. The starting surface already has atoms like the added ones, so which count as added, here and in the structure, goes only by matching their places, and differs from the net change. That also counts any contact that has only slipped across our limit for a bond, with hardly a move.", "added_atoms": [{"atoms": "6 F, bonded to 1 Si", "height_over_those_Å": 1.25, "Bader_charge_e": -0.88, "Löwdin_charge_e": -0.48, "F–Si": {"length_Å": 1.592, "ICOHP_eV": -8.78, "ICOBI": 0.64}}, {"atoms": "6 H, bonded to 1 N", "height_over_those_Å": 0.34, "Bader_charge_e": 0.39, "Löwdin_charge_e": 0.32, "H–N": {"length_Å": 1.015, "ICOHP_eV": -8.93, "ICOBI": 0.87}}], "net_change_in_the_count_of_H_atoms, by_their_bonds_to_atoms_other_than_H": {"H on N": 9, "H on O": -3}, "lowest_and_highest_added_atom_over_the_starting_top_Å": [-1.57, 2.97], "mean_distance_to_the_nearest_like_added_atom_Å": {"F": 4.99, "H": 3.1}, "the_surface's_atoms": [{"atoms": "2 N, bonded to 1 H of the added atoms", "rise_Å": 0.15, "Bader_charge_e": [-2.4, -1.99], "change_of_Löwdin_charge_e": 0.08, "back_bonds_an_atom": {"before": 3.0, "kept": 2.0, "broken": 1.0}, "kept_back_bonds": {"to": "Si", "length_Å": [1.716, 1.715], "ICOHP_eV": [-8.23, -8.4], "ICOBI": [0.788, 0.812]}}, {"atoms": "2 lifted N, bonded to 1 H of the added atoms", "rise_Å": 2.2, "Bader_charge_e": [-2.01, -1.12], "change_of_Löwdin_charge_e": 0.24, "back_bonds_an_atom": {"before": 2.0, "kept": 0.0, "broken": 2.0}}, {"atoms": "1 lifted N, bonded to 2 H of the added atoms", "rise_Å": 3.34, "Bader_charge_e": [-2.01, -1.1], "change_of_Löwdin_charge_e": 0.17, "back_bonds_an_atom": {"before": 2.0, "kept": 0.0, "broken": 2.0}}, {"atoms": "6 Si, bonded to 1 F of the added atoms", "rise_Å": 0.69, "Bader_charge_e": [3.23, 3.29], "change_of_Löwdin_charge_e": 0.17, "back_bonds_an_atom": {"before": 3.5, "kept": 1.5, "broken": 2.0, "new": {"N": 0.5}}, "kept_back_bonds": {"to": "N", "length_Å": [1.735, 1.718], "ICOHP_eV": [-8.11, -8.4], "ICOBI": [0.784, 0.806]}}], "broken_back_bonds_in_the_cell": 12, "held_by_hydrogen_bonds_alone": {"NH₃": 3}}, "levels_eV": {"about": "The edges are the highest filled and lowest empty levels on the mesh, from the vacuum over the top face. The whole slab's are often states of its untreated back, so the upper half's take only levels with a third or more of their weight above about the starting slab's middle, and can jump by 1 eV or more as a level crosses that share. They are a thin slab's, which may be surface states, and aren't the bulk's ionisation energy or electron affinity.", "edges": {"r²SCAN+rVV10": {"before": {"whole_slab": [-6.61, -1.92], "upper_half": [-6.83, -1.44]}, "after": {"whole_slab": [-5.82, -1.14], "upper_half": [-5.99, -1.07]}}, "HSE06": {"before": {"whole_slab": [-7.24, -2.17], "upper_half": [-7.47, -1.27]}, "after": {"whole_slab": [-6.49, -1.41], "upper_half": [-6.67, -1.0]}}}, "rise_of_the_vacuum_level_over_the_held_atoms'_potential": {"RPBE": -0.76, "HSE06": -0.76}}, "other_structures": {"others_that_r²SCAN+rVV10_relaxed_to_within_0.01_to_0.2_eV_a_cell": 0, "some_with_other_sites_or_bonds (which needn't be the next lowest)": [{"r²SCAN+rVV10_energy_above_this_one_eV_a_cell": 1.05, "added_atoms": "6 F bonded to 1 Si; 6 H bonded to 1 N. Broken bonds of the surface's own: 9."}, {"r²SCAN+rVV10_energy_above_this_one_eV_a_cell": 3.64, "added_atoms": "6 F bonded to 1 Si; 6 H bonded to 1 O. Broken bonds of the surface's own: 0."}]}, "structure": {"about": "Relaxed in r²SCAN+rVV10, in Cartesian Å, and without its 60 deepest atoms.", "cell": [[13.158, 0.0, 0.0], [-6.579, 11.395, 0.0], [0.0, 0.0, 28.0]], "added": ["H 3.09 11.34 13.29", "H 2.37 10.53 12.07", "H 12.89 0.34 11.88", "F 2.01 6.78 11.71", "F -4.60 10.57 11.71", "F 8.55 3.00 11.69", "H -0.89 8.28 10.43", "H 9.38 0.12 9.96", "H 2.84 3.94 9.93", "F 4.60 2.44 8.79", "F -2.02 6.25 8.76", "F 4.53 10.04 8.75"], "others": ["N 9.41 0.01 12.31", "H 8.71 0.74 12.24", "H -0.29 7.97 11.91", "H -1.84 7.59 11.58", "H 11.32 0.04 11.48", "N -0.90 7.61 11.19", "N 12.29 0.01 11.14", "O 10.84 3.61 10.80", "O -2.34 11.19 10.79", "O 4.26 7.45 10.78", "H -0.36 6.19 10.63", "H 6.19 10.04 10.63", "H -1.70 4.34 10.60", "H 4.82 0.55 10.59", "H 4.90 8.16 10.55", "Si 2.69 7.46 10.45", "Si -3.92 11.24 10.45", "Si 9.27 3.67 10.45", "H 6.21 2.40 10.44", "H 12.37 0.68 10.37", "O 2.10 8.97 10.31", "O 6.60 1.53 10.30", "O 2.13 1.38 10.30", "O 8.74 5.19 10.29", "O -0.02 5.29 10.28", "O 6.53 9.10 10.27", "H -3.73 7.75 9.87", "H 5.95 6.49 9.79", "H -0.60 2.82 9.75", "H -0.63 10.41 9.75", "N 8.61 0.03 9.30", "N 2.06 3.84 9.29", "N 8.62 7.64 9.28", "Si 7.63 9.04 9.09", "Si 1.08 5.25 9.09", "Si 7.69 1.45 9.06", "N 2.17 6.61 9.05", "N -4.42 10.40 9.04", "N 8.76 2.81 9.04", "Si 1.53 2.23 9.03", "Si 8.11 6.03 9.03", "Si 1.52 9.82 9.03", "N -0.19 9.92 8.97", "N -0.17 2.33 8.97", "N 6.41 6.10 8.97", "H 10.47 0.80 8.29", "H 3.85 4.62 8.27", "H -2.76 8.44 8.26", "N 4.39 0.03 7.67", "N 4.39 7.62 7.66", "N -2.18 3.83 7.66", "Si -3.92 11.21 7.58", "Si 2.67 7.41 7.58", "Si 5.42 6.21 7.57", "Si 9.25 3.62 7.57", "N 0.22 5.24 7.57", "N 6.80 1.44 7.57", "N 1.98 9.01 7.57", "N 1.99 1.42 7.56", "Si -1.15 2.42 7.56", "Si -1.16 10.01 7.56", "N 6.79 9.04 7.56", "N 8.57 5.22 7.56", "Si -1.49 5.39 7.52", "Si 5.08 9.18 7.52", "Si 5.08 1.58 7.52", "N 10.98 1.08 7.45", "N 4.38 4.88 7.45", "N -2.20 8.68 7.45", "N 8.76 0.01 6.14", "N 2.18 3.81 6.13", "N 8.76 7.61 6.13", "N 8.75 2.81 6.11", "N -4.41 10.41 6.11", "N 2.17 6.61 6.11", "Si 7.73 8.99 6.11", "Si 1.16 5.20 6.11", "Si 1.51 9.81 6.10", "Si 7.74 1.40 6.10", "N 6.37 6.20 6.10", "N -0.21 10.01 6.10", "Si 1.51 2.22 6.10", "Si 8.09 6.01 6.10", "N -0.21 2.41 6.10", "Si 10.48 0.20 6.09", "Si 3.90 4.01 6.09", "N 4.61 2.41 6.09", "Si -2.68 7.80 6.09", "N -1.97 6.21 6.09", "N 4.60 10.01 6.09"]}, "run_times": ["r²SCAN+rVV10 relaxation of the starting surface in our DFT code, with other functionals' single points (150 atoms): 835 s on 16 vCPUs (AMD EPYC).", "r²SCAN+rVV10 relaxations of a gas in our DFT code, with other functionals' single points, 2 runs (2 to 4 atoms): 56 to 1,851 s each on 8 vCPUs (AMD EPYC).", "relaxations with the treatment undone, on the learned potential PET-MAD-S (1.6): 33 s on 16 vCPUs (Intel Xeon 6975P-C).", "HSE06 single points in our DFT code, from r²SCAN+rVV10's states, 2 runs (150 to 162 atoms): 35 to 70 s each on one H100.", "basin hopping on the learned potentials PET-MAD-XS and PET-MAD-S (1.6), 3 runs (162 atoms): 6,282 to 11,775 s each on 16 vCPUs (AMD EPYC).", "random changes to structures, with no calculation: 8 s on 4 vCPUs (Intel Xeon).", "relaxations with a learned potential, and not DFT, 2 runs (162 atoms): 7 to 50 s each on one shared H100.", "r²SCAN+rVV10 relaxations of a coverage's candidates in our DFT code, with other functionals' single points, 2 runs (162 atoms): 1,651 to 2,657 s each on 16 vCPUs (AMD EPYC, AMD EPYC 9755).", "basin hopping on the learned potentials PET-MAD-XS and PET-MAD-S (1.6) (162 atoms): 6,898 s on 32 vCPUs (AMD EPYC).", "r²SCAN+rVV10 relaxations of the surfaces that products leave behind, in our DFT code, with other functionals' single points (158 atoms): 1,962 s on 16 vCPUs (Intel Xeon 6975P-C)."]}